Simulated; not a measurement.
{"series": "Scattering at the faces of AuAl2 (fluorite), flat and bare", "what_changes": "the face", "about": "These values are gathered from the members' own records, and the series may have further members that aren't given here. A pair of members is compared in the methods that have both. The methods disagree on it if two put it in opposite orders, each by more than any stated margin, and it's otherwise too close to tell if one is within that margin. Signs are counted likewise. A percentage is null where the mean size is within the margin. Agreement between methods doesn't show that they're right.", "quantities": [{"quantity": "drift_lost", "methods_and_checks": ["Plane-wave PAW DFT in the DFT code gave the probabilities with which the face reflects each Bloch state at the Fermi level of a half-infinite crystal into each other one. Boltzmann's equation then gave what that costs a current along the face, with the crystal's own band velocities and one mean free path for all states. Nothing is fitted. Each face is flat, and was relaxed in r²SCAN in its smallest repeat. All methods share those structures. Faces and their endings were chosen by their geometry, and not by their energies. drift_lost is 0 for a face that keeps every electron's velocity along it, and 1 for a diffuse one, and it passes 1 where electrons are turned back. One minus it is the specularity that gives a thick film the same resistivity under Fuchs' boundary condition on this crystal's own Fermi surface. That isn't the one that the free-electron formula would fit, nor the share that keeps its wavevector. The added resistivity times the thickness is for one such face on a film that is much thicker than the mean free path, and doesn't depend on that path. Both are means over the current's directions in the face, unless one is named. A point defect's cross-section is the rise in drift_lost over the flat bare face's, times the area for each defect. The atoms are frozen. Left out are roughness on scales beyond the cell, any conduction by surface states or by a covering layer itself, collisions while an electron lingers at the face, and a thin film's own quantised bands. This method missed its lab check. The main method differed from 14 measured rises in resistivity of thin single-crystal films, of 6 elemental metals, by a factor of 1.8 on average (all too low), with a guessed roughness or cover and the other face diffuse. In the one magnet it was over fourfold too low. It differed from 12 measured effects of covering or roughening a face by a factor of 2.0 on average, and on differences between one metal's covers did hardly better than predicting none. Nearly all of those measurements are from one laboratory. No compound has a firm check. Earlier calculations of scattering at faces missed too. For adsorbates in eight small cells, a cutoff of 570 eV, a thicker slab and a denser self-consistent mesh each moved drift_lost by at most 1.5%, four times the summed k-points by at most 3% (but one bare face's by 7%), and a deeper and finer relaxation by at most 6%. Cells 1.5 times as wide moved it by at most 3% for four rough faces and by +13% for an oxidised one, and raised four lone adsorbates' cross-sections by 0 to 23%. A smearing of 0.2 eV can itself change a face's reflections. Quantum wave packets, in tight-binding models fitted to DFT, were run on wide unrelaxed films 4 to 10 nm thick, with a lifetime of 15 fs. Their rise over the bulk's resistivity was the following multiple of this model's for the same finite film: 1.07 to 1.4 for rough Cu(111) and Cu(100), 1.4 to 1.6 for rough Rh(111), 1.6 to 2.4 for rough Mo(100), 0.8 to 0.9 for flat Cu(111), 1.2 to 1.3 for flat Rh(111), and 1.6 to 1.9 for flat Mo(100). On flat Cu(100) they gave a rise of 2 to 4%, where this model gives under 0.5%."], "members": [{"member": "AuAl2(111), ending in Al that lies 0.87 Å above the next layer, of Au", "r²SCAN": 0.557, "PBEsol": 0.569, "LAK": 0.556, "PBEsol+SOC": 0.593}, {"member": "AuAl2(110)", "note": "In this cell the flat bare face is unreconstructed, though in a wider one it reconstructs, and its drift_lost in r²SCAN is then 0.28 at the Fermi level.", "r²SCAN": 0.237, "PBEsol": 0.241, "LAK": 0.228, "PBEsol+SOC": 0.225}], "agreement": {"margin": 0.02, "all methods": {"on_each_member's_sign": {"agree": 2, "disagree": 0}, "on_each_pair's_order": {"agree": 1, "disagree": 0}}, "PBEsol against r²SCAN": {"on_each_member's_sign": {"agree": 2, "disagree": 0}, "on_each_pair's_order": {"agree": 1, "disagree": 0}, "mean_difference": 0.008, "mean_absolute_difference_as_percent_of_the_mean_size": 2.0, "mean_absolute_difference_in_changes_between_members_as_percent_of_their_mean_size": 2.5}, "LAK against r²SCAN": {"on_each_member's_sign": {"agree": 2, "disagree": 0}, "on_each_pair's_order": {"agree": 1, "disagree": 0}, "mean_difference": -0.005, "mean_absolute_difference_as_percent_of_the_mean_size": 1.3, "mean_absolute_difference_in_changes_between_members_as_percent_of_their_mean_size": 2.5}, "PBEsol+SOC against r²SCAN": {"on_each_member's_sign": {"agree": 2, "disagree": 0}, "on_each_pair's_order": {"agree": 1, "disagree": 0}, "mean_difference": 0.012, "mean_absolute_difference_as_percent_of_the_mean_size": 6.0, "mean_absolute_difference_in_changes_between_members_as_percent_of_their_mean_size": 15.0}}}, {"quantity": "one face's added resistivity times the film's thickness, in µΩ cm nm", "methods_and_checks": ["Plane-wave PAW DFT in the DFT code gave the probabilities with which the face reflects each Bloch state at the Fermi level of a half-infinite crystal into each other one. Boltzmann's equation then gave what that costs a current along the face, with the crystal's own band velocities and one mean free path for all states. Nothing is fitted. Each face is flat, and was relaxed in r²SCAN in its smallest repeat. All methods share those structures. Faces and their endings were chosen by their geometry, and not by their energies. drift_lost is 0 for a face that keeps every electron's velocity along it, and 1 for a diffuse one, and it passes 1 where electrons are turned back. One minus it is the specularity that gives a thick film the same resistivity under Fuchs' boundary condition on this crystal's own Fermi surface. That isn't the one that the free-electron formula would fit, nor the share that keeps its wavevector. The added resistivity times the thickness is for one such face on a film that is much thicker than the mean free path, and doesn't depend on that path. Both are means over the current's directions in the face, unless one is named. A point defect's cross-section is the rise in drift_lost over the flat bare face's, times the area for each defect. The atoms are frozen. Left out are roughness on scales beyond the cell, any conduction by surface states or by a covering layer itself, collisions while an electron lingers at the face, and a thin film's own quantised bands. This method missed its lab check. The main method differed from 14 measured rises in resistivity of thin single-crystal films, of 6 elemental metals, by a factor of 1.8 on average (all too low), with a guessed roughness or cover and the other face diffuse. In the one magnet it was over fourfold too low. It differed from 12 measured effects of covering or roughening a face by a factor of 2.0 on average, and on differences between one metal's covers did hardly better than predicting none. Nearly all of those measurements are from one laboratory. No compound has a firm check. Earlier calculations of scattering at faces missed too. For adsorbates in eight small cells, a cutoff of 570 eV, a thicker slab and a denser self-consistent mesh each moved drift_lost by at most 1.5%, four times the summed k-points by at most 3% (but one bare face's by 7%), and a deeper and finer relaxation by at most 6%. Cells 1.5 times as wide moved it by at most 3% for four rough faces and by +13% for an oxidised one, and raised four lone adsorbates' cross-sections by 0 to 23%. A smearing of 0.2 eV can itself change a face's reflections. Quantum wave packets, in tight-binding models fitted to DFT, were run on wide unrelaxed films 4 to 10 nm thick, with a lifetime of 15 fs. Their rise over the bulk's resistivity was the following multiple of this model's for the same finite film: 1.07 to 1.4 for rough Cu(111) and Cu(100), 1.4 to 1.6 for rough Rh(111), 1.6 to 2.4 for rough Mo(100), 0.8 to 0.9 for flat Cu(111), 1.2 to 1.3 for flat Rh(111), and 1.6 to 1.9 for flat Mo(100). On flat Cu(100) they gave a rise of 2 to 4%, where this model gives under 0.5%."], "members": [{"member": "AuAl2(111), ending in Al that lies 0.87 Å above the next layer, of Au", "r²SCAN": 11.31, "PBEsol": 11.46, "LAK": 11.28, "PBEsol+SOC": 13.95}, {"member": "AuAl2(110)", "note": "In this cell the flat bare face is unreconstructed, though in a wider one it reconstructs, and its drift_lost in r²SCAN is then 0.28 at the Fermi level.", "r²SCAN": 4.21, "PBEsol": 4.24, "LAK": 4.05, "PBEsol+SOC": 4.49}], "agreement": {"margin": 0.3, "all methods": {"on_each_member's_sign": {"agree": 2, "disagree": 0}, "on_each_pair's_order": {"agree": 1, "disagree": 0}}, "PBEsol against r²SCAN": {"on_each_member's_sign": {"agree": 2, "disagree": 0}, "on_each_pair's_order": {"agree": 1, "disagree": 0}, "mean_difference": 0.09, "mean_absolute_difference_as_percent_of_the_mean_size": 1.2, "mean_absolute_difference_in_changes_between_members_as_percent_of_their_mean_size": 1.7}, "LAK against r²SCAN": {"on_each_member's_sign": {"agree": 2, "disagree": 0}, "on_each_pair's_order": {"agree": 1, "disagree": 0}, "mean_difference": -0.095, "mean_absolute_difference_as_percent_of_the_mean_size": 1.2, "mean_absolute_difference_in_changes_between_members_as_percent_of_their_mean_size": 1.8}, "PBEsol+SOC against r²SCAN": {"on_each_member's_sign": {"agree": 2, "disagree": 0}, "on_each_pair's_order": {"agree": 1, "disagree": 0}, "mean_difference": 1.46, "mean_absolute_difference_as_percent_of_the_mean_size": 18.8, "mean_absolute_difference_in_changes_between_members_as_percent_of_their_mean_size": 33.2}}}]}